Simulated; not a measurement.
{"formula": "Ca2RhSbO6", "space_group": "P2_1/c", "property": "large polarons", "method": {"name": "r²SCAN, by Fröhlich's model and Feynman's solution of it, from the band masses, the Born charges and the vibrations at Γ", "program": "dft", "known_error": "In our tests on six simple semiconductors and halides, the electrons' coupling lay within 20% of the value that follows from measurements in five (listed by Devreese, arXiv:cond-mat/0004497) and was half of it in CuCl (whose measured phonon we took from memory), and holes, edges of d or f bands and compounds of Pb, Bi or Po weren't tested."}, "notes": ["Spin–orbit coupling is left out. Where an edge is made of the levels of Sb, other than s levels, it can change that carrier's mass severalfold, and the other values change with the mass.", "Masses are in electron masses, at the polar phonons' energy from each band edge, and α is the Fröhlich coupling. The model leaves out short-range forces, which can trap a carrier whatever its α.", "Here k is in the reciprocal vectors of the cell that is given.", "The remaining notes are on the crystal's structure and ground state.", "In our tests on compounds of Rh, Ir, Pd, Pt or Au with oxygen or a halogen, the gap in r²SCAN was typically 30 to 50% narrower than HSE06's, which may itself be too wide."], "caution": "Some of these results are doubtful; see the notes after them.", "values": {"electron_frohlich_coupling": null, "electron_polaron_binding_meV": null, "electron_polaron_mass_m_e": null, "hole_frohlich_coupling": null, "hole_polaron_binding_meV": null, "hole_polaron_mass_m_e": null, "mean_longitudinal_polar_phonon_meV": 62}, "structure": {"cell": {"a": 5.426, "b": 5.597, "c": 9.377, "beta": 124.48}, "sites": [["Ca", "4e", 0.2317, 0.0582, 0.7482], ["Rh", "2a", 0, 0, 0], ["Sb", "2d", 0.5, 0, 0.5], ["O", "4e", 0.1517, 0.1952, 0.4496], ["O", "4e", 0.2524, 0.7076, 0.445], ["O", "4e", 0.3572, 0.0344, 0.2539]], "relaxed_in": "r²SCAN", "starting_structure": "a calculated one from the Alexandria database"}, "ground_state": {"method": "r²SCAN", "program": "dft", "energy_above_hull_meV_per_atom": 26, "magnetic_order": "none"}, "notes_on_the_results": {"notes": ["ε∞ is 5.71 and ε₀ is 13.9, and 1/ε∞ − 1/ε₀, as a mean over directions, is 0.103. The longitudinal polar modes that screen most lie between 28 and 87 meV. One mean stands for them only roughly.", "Electrons, at Γ: the conductivity mass is 1.8, and α uses ⟨√m⟩² = 1.8. Summed over the polar modes, α is 2.09, and with a mean phonon of 62 meV the length √(ħ/2mω) is 5.8 Å. That is only a few atomic spacings, so the model's values are rough, and the carrier may well trap itself and hop. The polaron is bound by 134 meV, and its mass is 2.6. None of these numbers for the electrons counts as a value, since in r²SCAN another valley at a point near k = (0.5, 0.5, −0.5), or a flat stretch of the band, lies within 0.05 eV of their edge, and the model leaves that out.", "Holes, at the zone-boundary point k = (0.5, 0.5, −0.5): the conductivity mass is 2.0, and α uses ⟨√m⟩² = 2.0, over 2 bands. Summed over the polar modes, α is 2.20, and with a mean phonon of 62 meV the length √(ħ/2mω) is 5.5 Å. The polaron is bound by 141 meV, and its mass is 3.0. The bands' mixing, which is left out, would make the polaron heavier. So heavy a carrier, with so short a length, may really be a small polaron, which this model doesn't describe. None of these numbers for the holes counts as a value, since in r²SCAN another valley at Γ, or a flat stretch of the band, lies within 0.05 eV of their edge, and the model leaves that out.", "With so narrow a calculated gap, ε∞ and a light band's mass can be far off, and the polarons' values with them."]}, "run_times": {"this_property": ["r²SCAN DFPT Γ-point phonons, permittivity and Born charges with their ground state (20 atoms, 96 k-points, further k-points of its own for the field's response): 78 s on 16 vCPUs (AMD EPYC).", "r²SCAN single point with band energies, 2 runs (20 atoms, 36 k-points, bands at 105 k-points): 10 to 14 s each on 16 vCPUs.", "r²SCAN single point with band energies, 4 runs (20 atoms, 36 k-points): from 37 s (bands at 5 k-points) to 53 s (bands at 15 k-points) on 4 vCPUs (Intel Xeon), summing to 3.0 min.", "Together these used 39 vCPU-minutes."]}}